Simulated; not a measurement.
{"formula": "Zr4Ru2Rh", "space_group": "R-3m", "property": "relaxed structure and formation energy", "method": {"name": "r²SCAN", "program": "dft", "known_error": "On alloys and other crystals with few anions or none in our tests, it missed measured formation enthalpies by 0.05 eV per atom and volumes by 1.5% on average. Its competing phases and elements may have used any of our builds. Put on one zero, their energies agreed within 0.13 meV per atom in nine of ten, but about one magnetic run in fifty ended in another state."}, "notes": ["A learned potential took the relaxation's first steps, and DFT finished it. No distortion of lower symmetry was looked for, except any that an order of spins or orbitals brings, so the crystal may be unstable against one.", "The hull is built from a list of measured and predicted phases of these elements, in the same method. Most of those were relaxed by a learned potential and then loosely by DFT, which in a few left the potential's cell as it was.", "In our tests the cohesive energies of 22 transition metals missed by 0.4 eV per atom on average, and a compound carries its elements' errors in proportion.", "The states at the Fermi level are averaged over about 0.1 eV.", "A label such as Zr1 counts that element's sites, in the structure's order.", "The formation energy is relative to ω-Zr (lower in r²SCAN than its usual form), hcp Ru and fcc Rh.", "Our list of phases has no other structure of this formula, so none was compared."], "values": {"formation_energy_eV_per_atom": -0.586, "energy_above_hull_meV_per_atom": 79, "cohesive_energy_eV_per_atom": 6.41, "band_gap_eV": 0.0, "states_at_fermi_level_per_eV_per_atom": 0.47, "unenhanced_sommerfeld_coefficient_mJ_per_K2_per_mol_of_atoms": 1.1, "density_g_per_cm3": 8.24, "volume_Å3_per_atom": 19.28, "magnetic_order": "none", "dimensions_of_bonding": 3, "is_polar": false, "nearest_neighbours_Å": {"Zr–Ru": 2.76, "Zr–Rh": 2.83}, "neighbours": {"Zr1": "4 Ru (1 at 2.76 and 3 at 2.84 Å), 1 Rh at 2.87 Å and 6 Zr (3 at 3.15 and 3 at 3.23 Å)", "Zr2": "4 Ru (3 at 2.76 and 1 at 2.84 Å), 3 Rh at 2.83 Å and 6 Zr (3 at 3.23 and 3 at 3.33 Å)", "Ru": "8 Zr (4 at 2.76 and 4 at 2.84 Å) and 3 Rh at 3.21 Å", "Rh": "8 Zr (6 at 2.83 and 2 at 2.87 Å) and 6 Ru at 3.21 Å"}, "lowest_mixture_of_other_formulas": [{"formula": "ZrRu", "space_group": "Pm-3m", "share_of_atoms": 0.571, "formation_energy_eV_per_atom": -0.72, "structure_is_from": "the Materials Project"}, {"formula": "Zr2Rh", "space_group": "I4/mmm", "share_of_atoms": 0.429, "formation_energy_eV_per_atom": -0.591, "structure_is_by_analogy": true}], "energy_above_that_mixture_meV_per_atom": 79}, "structure": {"cell": {"a": 4.57, "c": 22.389}, "sites": [["Zr", "6c", 0, 0, 0.1284], ["Zr", "6c", 0, 0, 0.3787], ["Ru", "6c", 0, 0, 0.2517], ["Rh", "3a", 0, 0, 0]], "relaxed_in": "r²SCAN", "before_relaxation": {"source": "a calculated one from the Alexandria database", "space_group": "R-3m", "cell": {"a": 4.599, "c": 22.44}, "sites": [["Zr", "6c", 0, 0, 0.1284], ["Zr", "6c", 0, 0, 0.3789], ["Ru", "6c", 0, 0, 0.2517], ["Rh", "3a", 0, 0, 0]]}}, "notes_on_the_results": {"notes": ["The Zr₂Rh in the mixture lies 7 meV per atom below a measured form, which is in space group I4/mcm (COD 1524522).", "No lower state came from starting with parallel spins."]}, "run_times": {"relaxation_and_ground_state": ["The learned potential PET-MAD, first guess at the structure, which DFT may not use (7 atoms): 11 s on 4 vCPUs (AMD EPYC).", "r²SCAN single point, 5 runs (7 atoms): from 13 s (256 k-points, light settings) to 30 s (864 k-points) on 4 vCPUs (Intel Xeon), summing to 95 s.", "r²SCAN relaxation (7 atoms, 256 k-points, 6 steps): 25 s on 4 vCPUs (Intel Xeon).", "r²SCAN relaxation (7 atoms, 864 k-points, 6 steps): 8 s on 16 vCPUs (AMD EPYC).", "r²SCAN single point with band energies (7 atoms, 392 k-points, bands at 180 k-points): 39 s on 4 vCPUs (Intel Xeon).", "Together these used 13 vCPU-minutes."]}}